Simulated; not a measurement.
{"formula": "WO3", "space_group": "P2_1/c", "property": "the gap and the moments in HISS, a hybrid with two range separations", "method": {"name": "a middle-range hybrid, starting from the crystal as relaxed in r²SCAN", "program": "dft", "run_in": "HISS", "in_general": "HISS has exact exchange only at middle range (Lucero et al., 2012). Spin–orbit coupling and zero-point motion are left out. Allowing for those, in our tests it usually beat HSE06 in main-group semiconductors above 1.5 eV (tetrahedral ones mostly within 0.3), copper and silver halides, and wide-gap ionic crystals, though there it stays too narrow. Narrower gaps were too wide, and transition-metal oxides' by up to 3 eV. The DFT code gives the levels and the moments, and our own scripts find the band edges among them.", "caveats": ["The authors of HISS fitted its three parameters partly to the band gaps of a small set of solids, and this crystal may have been among them."]}, "notes": ["The DFT code calculated the crystal as relaxed in r²SCAN, with no atom moved, in HISS, which has exact exchange only at middle range, on PBE: at most 36%, where two electrons are 0.8 Å apart, and none where they meet or are far apart."], "values": {"band_gap_by_HISS_in_eV": 3.57, "excess_of_the_least_direct_gap_over_the_band_gap_by_HISS_in_eV": 0}, "structure": {"cell": {"a": 7.341, "b": 7.554, "c": 10.603, "beta": 133.12}, "sites": [["W", "4e", 0.0331, 0.0301, 0.2807], ["W", "4e", 0.4688, 0.5255, 0.7168], ["O", "4e", 0.0229, 0.2406, 0.7353], ["O", "4e", 0.2134, 0.0106, 0.9951], ["O", "4e", 0.2238, 0.0355, 0.5055], ["O", "4e", 0.2787, 0.5339, 0.2787], ["O", "4e", 0.2801, 0.5336, 0.7807], ["O", "4e", 0.5026, 0.7405, 0.2206]], "relaxed_in": "r²SCAN", "starting_structure": "a measured one from the Crystallography Open Database"}, "notes_on_the_results": {"notes": ["Band gap (HISS): 3.57 eV, direct, at Γ. r²SCAN's own gap is 2.04 eV, and direct."]}, "run_times": {"this_calculation": ["HISS single point with band energies (32 atoms, 3×3×3 k-mesh, bands at 6 k-points): 5.0 min on 16 vCPUs (AMD EPYC)."]}}